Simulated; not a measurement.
{"formula": "LaCrO3", "space_group": "Pm-3m", "property": "infrared spectrum", "method": {"name": "r²SCAN+U (U = 1 eV on Cr), from the harmonic vibrations at Γ and the Born charges, with those charges from Berry phases, and with the electronic permittivity in HSE06", "program": "dft", "known_error": "In our tests of r²SCAN on 200 measured infrared and Raman lines of 41 crystals, half of the frequencies were within 1.6% and nine in ten within 7%, soft ones worst, but no intensity was compared with a measurement; none of those tests was on a magnet."}, "notes": ["In our tests HSE06's electronic permittivity was 5% below the measured one in MnO, and 7 to 25% below PBEsol+U's in four oxides.", "By symmetry, the optical modes are 3T1u, seen in infrared spectra alone; and T2u, seen in neither.", "Only a few kinds of bond are examined in naming a mode's motion, so it may also stretch others.", "The lines are at their harmonic, transverse frequencies. Stability away from Γ wasn't calculated. Intensities are areas, averaged over directions and for a mole of the formula as it's written. A relative one has the largest as 100, and is null where symmetry forbids the line. Only the main shares of the kinetic energy are given.", "The remaining notes are on the crystal's structure and ground state.", "A real form can lie above another if it is made at high pressure or temperature. DFT can also misrank two forms, as r²SCAN puts rutile above anatase, and hcp Co above bcc.", "In our tests on oxides, the gap in r²SCAN with a U missed measured ones by 0.5 eV on average, and was about as often too wide as too narrow.", "r²SCAN+U can choose the wrong magnetic order, or give one to a crystal that really has none."], "structure": {"cell": {"a": 3.875}, "sites": [["La", "1a", 0, 0, 0], ["Cr", "1b", 0.5, 0.5, 0.5], ["O", "3c", 0, 0.5, 0.5]], "relaxed_in": "r²SCAN+U (U = 1 eV on Cr)", "starting_structure": "a calculated one from the Materials Project"}, "values": {"infrared_active_lines": 3, "strongest_line_cm-1": 641, "its_intensity_km_per_mol": 2350, "total_intensity_km_per_mol": 5299, "highest_polar_longitudinal_frequency_cm-1": 776, "lines": [{"frequency_cm-1": 91, "symmetry": "T1u", "relative_intensity": 63, "raman_active": false, "kinetic_energy": "La 41%, O 40%, Cr 20%"}, {"frequency_cm-1": 235, "symmetry": "T2u", "relative_intensity": null, "raman_active": false, "kinetic_energy": "O 100%"}, {"frequency_cm-1": 356, "symmetry": "T1u", "relative_intensity": 62, "raman_active": false, "kinetic_energy": "O 54%, Cr 45%"}, {"frequency_cm-1": 641, "symmetry": "T1u", "relative_intensity": 100, "raman_active": false, "kinetic_energy": "O 86%", "motion": "stretches Cr–O"}]}, "ground_state": {"method": "r²SCAN+U", "program": "dft", "energy_above_hull_meV_per_atom": 40, "magnetic_order": "antiferromagnetic"}, "notes_on_the_results": {"notes": ["The Born charges, as means over directions and each element's atoms, are 4.51 for La, 3.51 for Cr and −2.67 for O. A line's dipole needn't follow from the mean Born charges, since their principal values run from −3.64 to −2.19 for O. A flat surface's strongest phonon polariton, at which the permittivity is −1, lies at 752 cm⁻¹.", "The remaining notes are on the crystal's structure and ground state.", "The crystal lies 40 meV per atom above another structure of this formula, a measured one (COD 2104121) in space group Pnma."]}, "run_times": {"this_property": ["r²SCAN+U finite-difference Γ-point phonons with their ground state (10 atoms, 5×5×5 k-mesh, spin-polarised): 19 s on 16 vCPUs (AMD EPYC).", "r²SCAN+U single point with Berry-phase polarisation, 5 runs (10 atoms, 6×6×6 k-mesh, spin-polarised): 7 to 33 s each on 4 vCPUs (AMD EPYC), summing to 99 s.", "HSE06 single point (10 atoms, 4×4×4 k-mesh, spin-polarised): 19 s on 16 vCPUs (AMD EPYC).", "HSE06 DFPT permittivity and Born charges with their ground state (10 atoms, 4×4×4 k-mesh, further k-points of its own for the field's response, spin-polarised): 2.4 min on 16 vCPUs (AMD EPYC).", "Together these used 54 vCPU-minutes."]}}